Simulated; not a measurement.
{"formula": "ErAl3(BO3)4", "space_group": "R32", "property": "band gap", "method": {"name": "HSE06, without phonons or spin–orbit coupling", "program": "our DFT code"}, "notes": ["HSE06's band edges were sought on its k-mesh, at points where the ground state's bands lie at or near their edges, and where its own levels pointed to a narrower gap. So a place that symmetry doesn't fix is usually taken from those bands, and is only rough.", "Real 4f levels can lie within the gap, and absorb light below it.", "Coordinates of k are in the reciprocal axes of the conventional cell.", "The remaining notes are on the crystal's structure and ground state.", "Er is calculated as trivalent, with its 4f electrons held in the core, so their moment and levels are left out. Its PAW file is pslibrary's, regenerated with an added f projector that was set by agreement with VASP."], "structure": {"cell": {"a": 9.269, "c": 7.2}, "sites": [["Er", "3a", 0, 0, 0], ["Al", "9d", 0.5556, 0, 0], ["B", "3b", 0, 0, 0.5], ["B", "9e", 0.4435, 0, 0.5], ["O", "9e", 0.5918, 0, 0.5], ["O", "9e", 0.8512, 0, 0.5], ["O", "18f", 0.0328, 0.2159, 0.1867]], "relaxed_in": "r²SCAN", "starting_structure": "a measured one from the Crystallography Open Database"}, "values": {"band_gap_eV": 7.58, "gap_type": "indirect", "valence_top_at": "zone-boundary point k = (0.5, 0.5, 0)", "conduction_bottom_at": "near k = (0.03, 0, 0.58)", "least_direct_gap_eV": 7.64, "least_direct_gap_at": "near k = (0.19, 0.05, 0.57)"}, "ground_state": {"method": "r²SCAN", "program": "our DFT code", "energy_above_hull_meV_per_atom": 0, "band_gap_eV": 6.36, "magnetic_order_without_4f_moments": "none"}, "notes_on_the_results": {"on_the_method": {"known_error": "In our tests on 19 crystals other than halides to which it gave over 6 eV, HSE06 missed the measured gap, mostly an edge of absorption, by 0.65 eV on average, and was usually too narrow."}}, "run_times": {"this_property": ["Our DFT code, HSE06 single point with band energies (20 atoms, 28 k-points, bands at 5 k-points): 52 s on 16 vCPUs (AMD EPYC)."]}}